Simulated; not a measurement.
{"fragment": "Ir(C2H4)2Cp", "formula": "IrC9H13", "covered_by": "CO*, 14 in the cell, or 7.7 a nm²", "abbreviations": {"Cp": "cyclopentadienyl, C5H5"}, "face": "Ir(211)", "about": "Part of a network of reactions for the thermal atomic layer deposition of Ir on itself. The slab was cut from the crystal at rev-vdW-DF2's lattice (a = 3.859 Å), and is 8.5 Å thick, with its lowest 50% of atoms held. It has (111) terraces three atoms wide, between (100) steps. In rev-vdW-DF2's tests of this slab with Cl, CO and an adatom, a finer k-mesh than the energies' moved an energy of adsorption by up to 0.008 eV (0.4%), a wider cell (where the site was the same) by 0.009 eV (0.5%), and more held layers by 0.02 eV (1.2%), where the percentages are of those energies' mean size.", "method": "Plane-wave PAW DFT in our DFT code. rev-vdW-DF2 made the structures and vibrations, from starts that learned potentials proposed, and r²SCAN+rVV10, optB88-vdW and RPBE are single points on those structures. optB88-vdW is close kin to rev-vdW-DF2, so their agreement shows little. RPBE has no dispersion, so it binds large fragments too weakly, to the slab and to each other. A star marks what is adsorbed. Energies are electronic, with no zero-point energy unless they say so. PET-MAD ran with D3 dispersion. The slab is Ir120, with its lowest 60 atoms held, in a cell of 1.82 nm² by 30 Å, with a dipole correction. Its k-mesh is 2×2 shifted for structures and 2×2 shifted for energies, which are extrapolated from a Gaussian smearing of 0.2 eV. Each energy had a search for lower electronic states. rev-vdW-DF2's also tested for a magnet, and the other methods have spin only where it found one. In a bond or a structure the slab's atoms are marked (s) and the layer's (l), and z is from the slab's highest atom under the layer alone. Atoms count as bonded within 1.22 times the sum of their covalent radii plus 0.1 Å, and hollows of different stacking aren't told apart. Wavenumbers are with the slab held still, so by the reduced mass the stretch of a bond to one of its atoms is too low, by up to about half where that atom is much the lighter. The layer is held still too, so the stretch of a heavy atom's bond to one of its light atoms can be several times too low. The layer's copies are spectators, and whatever the equation names is added to them. Every structure has that same count, which stay whole on the slab but are arranged anew, and its energy is taken against the layer alone, as its own search arranged it, which needn't be the lowest way. What is added can squeeze the spectators into the rest of a small cell, which can cost more than on a wide face at this coverage. Only a metal atom that is added, bare or in a complex, may bond to spectators, and not if one of its ligands is their like. Any other bond to one counts as another species, and so as another step. Whether such a layer would form, or last at a process's temperature, isn't tested here.", "the_layer_alone_in_rev-vdW-DF2": {"copies_by_their_bonds": {"C to 1 Ir": 14}}, "known_errors": ["Against 9 binding energies of H, O and small molecules on Ru, Rh and Ir, derived from measurements, the mean absolute error was 0.33 eV (29% of the mean size) in rev-vdW-DF2, 0.49 (43%) in r²SCAN+rVV10, 0.33 (29%) in optB88-vdW and 0.29 (25%) in RPBE. In rev-vdW-DF2, all of them were too strong. RPBE's error is mostly that of NH₃ and two alkanes, which it binds too weakly or not at all. In rev-vdW-DF2, 7 differences between them of over 0.2 eV (0.61 on average) were 25% off, and 100% had the right sign. So rev-vdW-DF2 missed our pass mark (0.2 eV and 25%, with differences under 50% off and 85% right in sign). Trends between faces are barely tested. No measured case had a halogen, a precursor or a large ligand, or was on Mo or a compound.", "In all 26 whole reactions that were checked against tabulated enthalpies (of metal halides, carbonyls and RuO₄), all four methods put the way from the gaseous precursor to the film too far uphill, by a mean 1.6 to 1.9 eV a molecule (47% to 57% of the mean size). Their spread doesn't show this error, and how it's shared among the steps is unknown.", "That check is of clean faces. Among spectators only two values were checked, water's binding among O on Ru and CO's barrier to burning among O on Rh (with 0.44 of a layer, against the measured 0.5), and the mean absolute error was 0.18 eV (20% of the mean size) in rev-vdW-DF2, 0.33 (37%) in r²SCAN+rVV10, 0.18 (21%) in optB88-vdW and 0.27 (30%) in RPBE. These are too few for a pass.", "A lower arrangement may exist. A fragment that is no step's reactant has seldom had such a start.", "Of 161 random states and tops on covered faces, a search twice as long from another seed found one lower by over 0.1 eV for 29 (18%), by 1.12 eV at most, and only a higher one for 25. It found one for 1 of the 2 that had none.", "In 14 random cases with no spin in the narrower cells, VASP's r²SCAN+rVV10 gave the saddles' heights over their two ends within 0.008 eV of this program's on average (1.0% of their mean size), and 0.04 eV at worst."], "search": "The learned potential PET-MAD relaxed 56 starts, and then 32 changes to the lowest. The starts brought the free molecule down onto the layer or into a hole in it, or took its poses from the clean face, so a lower form may lie behind a barrier. One more had DFT's state on the clean face, held while the spectators settled. Some were set aside, as it broke up (1 start). Another learned potential relaxed the lowest again. DFT relaxed 6 of the proposed structures.", "reaction": "Ir(C2H4)2Cp(g) → Ir(C2H4)2(Cp)*", "its_energy_eV": {"covered": {"rev-vdW-DF2": -1.72, "r²SCAN+rVV10": -2.34, "optB88-vdW": -1.74, "RPBE": 1.96, "range": "4.30 eV, 222% of their mean size (0.62 eV without RPBE)", "signs": "differ, but only by RPBE's"}}, "in_rev-vdW-DF2": {"bonded": "Ir to 3 Ir; C to 1 Ir (×3); H to 1 Ir", "bonded_on_the_clean_face": "Ir to 5 Ir; C to 1 Ir (×6); H to 1 Ir", "bonds_to_the_slab_Å": {"Ir1–Ir(s)": [2.6, 2.94, 2.97], "C5–Ir(s)": [2.11], "C8–Ir(s)": [2.12], "C11–Ir(s)": [2.18], "H12–Ir(s)": [1.76]}, "own_bonds_Å": {"Ir1–C2": 2.16, "C2–C5": 1.48, "Ir1–C11": 2.13, "C8–C11": 1.51, "C11–H12": 1.28, "Ir1–C14": 2.22, "Ir1–C16": 2.31, "C14–C16": 1.43, "Ir1–C18": 2.37, "C16–C18": 1.44, "Ir1–C20": 2.3, "C18–C20": 1.42, "Ir1–C22": 2.2, "C14–C22": 1.44, "C20–C22": 1.43}, "bader_charge_e": 0.32, "bader_charges_e": {"Ir1": 0.45, "C2": -0.09, "C5": -0.1, "C8": -0.12, "C11": -0.24, "C14": -0.08, "C16": -0.08, "C18": -0.07, "C20": -0.05, "C22": -0.09}, "work_function_eV": {"the_layer_alone": 6.36, "with_it": 5.44}, "wavenumbers_cm-1": "50 73 108 116 124 138 184 217 227 249 279 297 307 333 356 436 461 462 536 549 561 592 690 716 789 804 811 815 844 854 863 918 922 949 993 995 999 1002 1036 1043 1051 1055 1064 1100 1108 1154 1213 1240 1333 1343 1367 1372 1396 1410 1424 1440 1742 2912 2922 2951 2996 3016 3033 3090 3126 3145 3146 3176 3189", "to_the_nearest_spectators_Å": ["H15–O(l) 2.23", "H6–C(l) 2.38", "H21–O(l) 2.44"]}, "notes": ["Ir(C2H4)2(Cp)* is bound differently on the clean face (Ir to 5 Ir; C to 1 Ir (×6); H to 1 Ir), so the two faces' values are of unlike states."], "doubts": ["Some of these results are doubtful; see the notes after them."], "notes_on_the_results": {"doubts": ["Ir(C2H4)2(Cp)* on the clean face has a ring that lies on the slab, and holds its Ir by only one carbon, so it's well on the way to splitting.", "In rev-vdW-DF2 1 of 5 starts of Ir(C2H4)2(Cp)* on the clean face didn't stay as they were. The lowest of those became Ir(CH2CH)(C2H4)(Cp)* + H*, 0.21 eV above the given state, which may be short-lived.", "On PET-MAD 14 of 112 starts of Ir(C2H4)2(Cp)* on the clean face broke up, so it may split as it lands. Its state is only the lowest that stayed whole."]}, "run_times": ["a search for a fragment's layers with the learned potential PET-MAD (196 atoms): 5,091 s on 16 vCPUs (AMD EPYC).", "anneals by molecular dynamics, and relaxations with a learned potential, and not DFT (148 atoms): 40 s on one shared H100.", "relaxations with a learned potential, and not DFT, 2 runs (148 to 171 atoms): 1 to 3 s each on one shared H100.", "rev-vdW-DF2 relaxation of a slab in our DFT code, 10 runs (148 to 171 atoms): 504 to 2,404 s each on 16 vCPUs (AMD EPYC, Intel Xeon).", "rev-vdW-DF2 single point on a slab in our DFT code, with a search for lower electronic states, 6 runs (148 to 171 atoms): 121 to 638 s each on 16 vCPUs (AMD EPYC, Intel Xeon).", "a search for a fragment's poses with the learned potential PET-MAD (143 atoms): 3,011 s on 16 vCPUs (Intel Xeon).", "a search for a fragment's poses among spectators with the learned potential PET-MAD (171 atoms): 2,185 s on 16 vCPUs (AMD EPYC).", "a search for spectators' places around a held fragment with the learned potential PET-MAD (171 atoms): 246 s on 16 vCPUs (Intel Xeon).", "r²SCAN+rVV10 single point on a slab in our DFT code, with a search for lower electronic states, 4 runs (148 to 171 atoms): 361 to 937 s each on 16 vCPUs (AMD EPYC, Intel Xeon).", "optB88-vdW single point on a slab in our DFT code, with a search for lower electronic states, 4 runs (148 to 171 atoms): 105 to 264 s each on 16 vCPUs (AMD EPYC, Intel Xeon).", "RPBE single point on a slab in our DFT code, with a search for lower electronic states, 4 runs (148 to 171 atoms): 79 to 150 s each on 16 vCPUs (AMD EPYC, Intel Xeon).", "a run of our DFT code that needed more memory (171 atoms): 1,356 s on 16 vCPUs (Intel Xeon).", "rev-vdW-DF2 single point on a slab in our DFT code, with a search for lower electronic states (171 atoms): 433 s on 32 vCPUs (AMD EPYC).", "rev-vdW-DF2 force constants of an adsorbate by finite differences in our DFT code, 4 runs (171 atoms): 2,910 to 6,624 s each on 16 vCPUs (Intel Xeon).", "rev-vdW-DF2 relaxation with a molecule's height held in our DFT code, with the learned potential PET-MAD choosing the steps, 2 runs (171 atoms): 671 to 1,345 s each on 16 vCPUs (AMD EPYC, Intel Xeon)."]}